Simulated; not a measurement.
{"formula": "RbCeSn2Cl8", "space_group": "C2/m", "property": "band gap", "method": {"name": "HSE06, without phonons or spin–orbit coupling", "program": "dft", "known_error": "We have no test on such magnets, and in our tests on 44 magnetic insulators of 3d metals HSE06 missed the measured gap by 0.7 eV on average."}, "notes": ["The least direct gap is taken within one spin.", "Spin–orbit coupling, which is left out, splits a partly filled f shell, and may change this gap markedly.", "Coordinates of k are in the reciprocal axes of the conventional cell.", "The remaining notes are on the crystal's structure and ground state.", "r²SCAN+U can choose the wrong magnetic order, or give one to a crystal that really has none."], "caution": "The crystal's structure or ground state is in some doubt; see the notes after the results.", "structure": {"cell": {"a": 9.497, "b": 9.334, "c": 9.435, "beta": 94.64}, "sites": [["Rb", "2a", 0, 0, 0], ["Ce", "2c", 0, 0, 0.5], ["Sn", "4i", 0.5011, 0, 0.7499], ["Cl", "4i", 0.2977, 0, 0.5404], ["Cl", "4i", 0.3229, 0, 0.9312], ["Cl", "8j", 0.0258, 0.1981, 0.2858]], "relaxed_in": "r²SCAN+U (U = 1 eV on Ce)", "starting_structure": "a calculated one from the Alexandria database"}, "values": {"band_gap_eV": 4.3, "gap_type": "between opposite spins", "valence_top_at": "zone-boundary point k = (0.5, 0.5, −0.5)", "conduction_bottom_at": "zone-boundary point k = (0.5, 0.5, 0)", "least_direct_gap_eV": 4.41, "least_direct_gap_at": "zone-boundary point k = (0.5, 0.5, −0.5)", "band_gap_with_spin_orbit_eV": null, "sizes_of_the_largest_moments_within_atomic_spheres_μB": {"Ce": 0.98}}, "ground_state": {"method": "r²SCAN+U", "program": "dft", "energy_above_hull_meV_per_atom": 63, "band_gap_eV": 2.12, "band_gap_with_spin_orbit_eV": 2.04, "magnetic_order": "ferromagnetic", "kind_of_order_is_decided_in_this_method": false}, "notes_on_the_results": {"notes": ["The valence top is in the minority spin, and the conduction bottom in the other.", "HSE06 with spin–orbit coupling isn't set up here for magnets. The change that the coupling makes in r²SCAN+U would leave a gap of 4.22 eV, but what it does to this partly filled shell there needn't hold in HSE06.", "The remaining notes are on the crystal's structure and ground state.", "The magnetic order is undecided, since the lowest states are too close to rank with confidence."]}, "run_times": {"this_property": ["HSE06 single point with band energies (12 atoms, 30 k-points, bands at 4 k-points, spin-polarised): 9.1 min on 16 vCPUs (Intel Xeon)."]}}